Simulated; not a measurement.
{"formula": "Ti2MoIn", "space_group": "P4/mmm", "property": "orbital make-up of the electronic states", "method": {"name": "r²SCAN, with Löwdin's projections of the states", "program": "our DFT code", "known_error": "In our tests on 61 crystals, our DFT code and VASP agreed within 0.05 eV on a centre and 1 point on a share nine times in ten, but another choice of orbitals often changes a share by 10 to 60% of itself, and typically moves a centre by 0.1 eV, or by 0.3 for an early metal's d and 0.7 for a metal's p."}, "notes": ["Our DFT code projects the states on free atoms' orbitals, made orthogonal by Löwdin's method, and our own script averages over energy, so counts and shares are approximate.", "A shell's centre is the mean energy of the middle 80% of its filled states, over all its element's atoms, and its marks are the means around their 10% and 90% points. Its count includes its share of the bonds, so a formally empty shell has one too.", "Energies are from the Fermi level, and states are counted down to −17 eV. A shell may have gaps between its marks, so its centre is a mean and needn't be a level. Weight in a distant band can pull a mark far out, and the centre too.", "Densities of states are of both spins, and are converged to about 5%, except beside narrow peaks and in dips. Those at the Fermi level are averaged over about 0.1 eV, so beside a steep edge they take in its tail.", "The rest of the states lies in shells that aren't named, such as most elements' outer s, or in no orbital, as between the atoms. Most metals' empty p shells aren't projected on, so their neighbours' counts and shares take in part of that weight.", "These states are calculated without spin–orbit coupling, which would split In 5p."], "structure": {"cell": {"a": 3.294, "c": 6.409}, "sites": [["Ti", "2g", 0, 0, 0.2189], ["Mo", "1c", 0.5, 0.5, 0], ["In", "1d", 0.5, 0.5, 0.5]], "relaxed_in": "r²SCAN", "starting_structure": "a calculated one from the Open Quantum Materials Database"}, "values": {"filled_shells": {"Ti 3d": {"electrons_per_atom": 2.8, "centre_eV": -1.54, "lower_mark_eV": -3.4, "upper_mark_eV": -0.4}, "Mo 4d": {"electrons_per_atom": 5.4, "centre_eV": -1.82, "lower_mark_eV": -3.2, "upper_mark_eV": -0.7}, "In 5s": {"electrons_per_atom": 1.1, "centre_eV": -6.13, "lower_mark_eV": -8.3, "upper_mark_eV": -2.9}, "In 5p": {"electrons_per_atom": 2.5, "centre_eV": -2.68, "lower_mark_eV": -6.2, "upper_mark_eV": -0.6}}, "states_at_the_fermi_level_per_eV_per_atom": 0.66, "mean_states_per_eV_per_atom_in_ranges_from_the_fermi_level": {"−1.5 to 0 eV": 1.09, "−0.3 to 0 eV": 0.64, "0 to 0.3 eV": 0.62, "0 to 1.5 eV": 0.79}, "shares_at_the_fermi_level_percent": {"Ti 3d": 64, "Mo 4d": 17, "In 5p": 11, "the rest": 8}, "states_at_the_fermi_level_per_eV_per_atom_of_its_element": {"Ti 3d": 0.85, "Mo 4d": 0.45, "In 5s": 0.009, "In 5p": 0.3}}, "ground_state": {"method": "r²SCAN", "program": "our DFT code", "energy_above_hull_meV_per_atom": 0, "magnetic_order": "none"}, "notes_on_the_results": {"notes": ["Within 1.5 eV of the Fermi level the density of states, per eV and atom and averaged over about 0.1 eV, is highest (1.96) at the lower end of that range. Within 1.5 eV of the Fermi level it is lowest (0.33) at +0.50 eV."]}, "run_times": {"this_property": ["Our DFT code, r²SCAN single point with density of states (4 atoms, 726 k-points, 4,000-point k-mesh for the density of states): 24 s on 4 vCPUs (AMD EPYC)."]}}